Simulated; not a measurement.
{"formula": "TaVPt2", "space_group": "Cmmm", "property": "altermagnetism and spin splitting", "method": {"name": "r²SCAN", "program": "dft", "known_error": "Its classing of a given order agreed with a second analysis for all 137 antiferromagnets in our tests, so it is as sure as the calculated order and structure."}, "notes": ["The values leave out spin–orbit coupling."], "caution": "The crystal's structure or ground state is in some doubt; see the notes after the results.", "structure": {"cell": {"a": 5.56, "b": 8.01, "c": 2.757}, "sites": [["Ta", "2a", 0, 0, 0], ["V", "2b", 0.5, 0, 0], ["Pt", "4f", 0.25, 0.25, 0.5]], "relaxed_in": "r²SCAN", "starting_structure": "a calculated one from the Alexandria database"}, "values": {"is_altermagnet": false, "largest_spin_moment_within_a_sphere_μB": 1.61}, "ground_state": {"method": "r²SCAN", "program": "dft", "energy_above_hull_meV_per_atom": 28, "magnetic_order": "antiferromagnetic"}, "notes_on_the_results": {"notes": ["In the calculated order, spins are opposed in all of the V–V pairs at 2.76 Å. The real crystal's pattern can be another.", "It isn't an altermagnet, since a translation takes one spin's atoms to the other's, which makes the two spins' bands the same at every k-point. None of the orders that were searched is one.", "The remaining notes are on the crystal's structure and ground state.", "Only some starts reach its moments, and DFT often gives such a metal moments that the real one lacks, so this one's may not be real."]}}